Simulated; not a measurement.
{"formula": "SrLaAgSe2S", "space_group": "Cmcm", "property": "point defect", "of": {"defect": "Se vacancy"}, "method": {"name": "DD-RSH-CAM supercell at one k-point, with the atoms held where r²SCAN+rVV10 left them after a search in PBEsol, and corrected for its size", "program": "VASP 6.6.1, with our DFT code for the band gap and the permittivities, and pydefect 0.10.1 for the correction", "known_error": "Seven anion vacancies' levels were 0.2 eV from measured ones on average."}, "notes": ["Charges from +2 to 0 were calculated, in a supercell of 60 atoms whose images lie 10.8 Å apart. There, at one mean-value k-point, away from Γ, VASP relaxed six defect structures with PBEsol, and then, with r²SCAN+rVV10, the best at each charge that the defect held. A relaxation stops, often at its first step in the second functional, once it is predicted to gain under 4 meV more in the first or 8 meV in the second, and that gain is counted. One that runs out of steps may have up to 50 meV left. The size correction (after Kumagai and Oba) uses a static permittivity of 12.6 to 18.0 by axis.", "The remaining notes are on the crystal's structure and ground state.", "r²SCAN+rVV10 puts Cu's and Ag's filled d levels too high, so such a compound's gap is typically 0.6 to 1.1 eV too narrow, and can close."], "caution": "Some of these results are doubtful; see the notes after them.", "structure": {"cell": {"a": 4.251, "b": 13.63, "c": 10.77}, "sites": [["Ag", "4c", 0, 0.4772, 0.25], ["Sr", "4c", 0, 0.7426, 0.25], ["La", "4a", 0, 0, 0], ["Se", "8f", 0, 0.352, 0.065], ["S", "4c", 0, 0.0852, 0.25]], "relaxed_in": "r²SCAN+rVV10", "starting_structure": "a calculated one from the Open Quantum Materials Database"}, "values": {"host_band_gap_eV": 2.55, "stable_charges": [2, 1, 0], "further_charges_may_be_stable": true, "transition_levels": [{"charges": "+2/+1", "above_valence_band_eV": 1.36, "below_conduction_band_eV": 1.19}, {"charges": "+1/0", "above_valence_band_eV": 1.75, "below_conduction_band_eV": 0.81}]}, "ground_state": {"method": "r²SCAN+rVV10", "program": "our DFT code", "energy_above_hull_meV_per_atom": 26, "magnetic_order": "none"}, "notes_on_the_results": {"notes": ["VASP then ran DD-RSH-CAM on three of the defect's structures and on the perfect cell, with the atoms held. Those are the states that were stable in r²SCAN or might become so, and the hybrid hasn't tested any other charge. The valence-band top is the perfect cell's highest level, moved by r²SCAN's step from its k-point to the true top, and the gap of 2.6 eV is DD-RSH-CAM's by our DFT code. DD-RSH-CAM's share of exact exchange falls from 100% at short range to 16% at long range, which is the inverse of the crystal's electronic permittivity, and is half way between at 0.4 Å.", "As the Fermi level rises through the gap, the defect's charge goes from +2 to +1, then 0. (+2/+1) lies 1.36 eV above the valence-band top and 1.19 eV below the conduction-band bottom. (+1/0) lies 1.75 eV above the valence-band top and 0.81 eV below the conduction-band bottom. No negative state was found to be stable in the gap.", "Counting from the valence-band top, the study from r²SCAN+rVV10's energies, in HSE06's gap of 2.3 eV, has (+2/+1) at 0.98 eV; (+1/0) at 1.34 eV. That puts (+2/+1) 1.33 eV and (+1/0) 0.97 eV below HSE06's conduction-band bottom.", "At a charge of +2, its nearest Ag (at first 2.62 Å away) moves about 0.3 Å outwards, and its 2 nearest La (at first 3.01 Å away) move about 0.2 Å outwards. At a charge of +1, with one unpaired electron and 37% of the atoms' spin on one Ag, its nearest Ag (at first 2.62 Å away) moves about 0.3 Å inwards, and its 2 nearest La (at first 3.01 Å away) move about 0.1 Å outwards. At a charge of 0, its nearest Ag (at first 2.62 Å away) moves about 0.85 Å inwards, and its 2 nearest La (at first 3.01 Å away) move by under 0.05 Å on average.", "Much of the conduction-band bottom lies on La, whose 4f levels r²SCAN+rVV10 misplaces, so the defect's levels are less sure than usual. No run was made at a negative charge, since the search stops where PBEsol shows no level of the defect's own for more electrons, so such a state isn't ruled out."]}, "run_times": {"this_property": ["Our DFT code, r²SCAN DFPT permittivity and Born charges with their ground state (12 atoms, 81 k-points, further k-points of its own for the field's response): 35 s on 16 vCPUs (AMD EPYC).", "Our DFT code, RPA@r²SCAN dielectric matrix at one q-point with its ground state (12 atoms, 3 k-points, 1,302 empty bands, 150 eV screening cutoff): 31 s on 16 vCPUs (AMD EPYC).", "Our DFT code, DD-RSH-CAM single point (12 atoms, 48 k-points): 2.5 min on 16 vCPUs (AMD EPYC).", "Our DFT code, DD-RSH-CAM's screened stand-in single point with band energies (12 atoms, 48 k-points, bands at 2 k-points): 3.0 min on 16 vCPUs (AMD EPYC).", "Our DFT code, r²SCAN single point, 2 runs (12 atoms): 12 s (48 k-points) and 20 s (144 k-points) on 4 vCPUs (AMD EPYC).", "Our DFT code, r²SCAN single point with band energies, 2 runs (12 atoms, 48 k-points): 16 s (bands at 16 k-points) and 19 s (bands at 52 k-points) on 4 vCPUs (AMD EPYC).", "Our DFT code, HSE06 single point with band energies (12 atoms, 48 k-points, bands at 2 k-points): 2.5 min on 16 vCPUs (AMD EPYC).", "Our DFT code, r²SCAN single point with band energies (12 atoms, 96 k-points, bands at 4 k-points): 20 s on 4 vCPUs (AMD EPYC).", "Our DFT code, r²SCAN DFPT Γ-point phonons, permittivity and Born charges with their ground state (12 atoms, 81 k-points, further k-points of its own for the field's response): 72 s on 16 vCPUs (AMD EPYC).", "pydefect, finite-size charge corrections, 8 runs: 2 to 3 s each on 4 vCPUs (AMD EPYC), summing to 19 s.", "Its runs, timed or not, include those on the perfect crystal, and the semilocal search for the defect's structures."]}}